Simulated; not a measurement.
{"formula": "K4TlPu3O12", "space_group": "I4/m", "property": "magnetic ordering temperature, exchange couplings and magnons", "method": {"name": "r²SCAN+U (U = 1 eV on Pu) fit to collinear orders' energies, with a classical Monte Carlo", "program": "The DFT code and UppASD 6.0.2", "known_error": "Our tests had too few crystals with such spins to give its error."}, "notes": ["The couplings are from the energies of collinear orders, with the relaxed crystal held. 21 runs were made, in cells of up to 40 atoms. The k-meshes have 16 to 27 points.", "The Curie–Weiss temperature is much rougher than an ordering temperature, and can have the wrong sign where couplings compete.", "With a U the couplings and magnons may still be too strong. Classical spins order too low, which can hide that in the temperature.", "An element's sites are numbered as they come in the structure.", "The remaining notes are on the crystal's structure and ground state.", "With spin–orbit coupling a gap in r²SCAN+U is usually too narrow, so it needn't be nearer the real one than the gap without.", "r²SCAN+U can choose the wrong magnetic order, or give one to a crystal that really has none.", "With a U, an order of the f orbitals can distort a crystal far more than it really does."], "caution": "Some of these results are doubtful; see the notes after them.", "structure": {"cell": {"a": 8.638, "c": 8.774}, "sites": [["K", "8f", 0.25, 0.25, 0.25], ["Tl", "2a", 0, 0, 0], ["Pu", "2b", 0, 0, 0.5], ["Pu", "4c", 0, 0.5, 0], ["O", "4d", 0, 0.5, 0.25], ["O", "4e", 0, 0, 0.2887], ["O", "8h", 0.0418, 0.2927, 0], ["O", "8h", 0.2593, 0.5402, 0]], "relaxed_in": "r²SCAN+U (U = 1 eV on Pu)", "starting_structure": "a calculated one from the Alexandria database"}, "values": {"curie_temperature_K": null}, "ground_state": {"method": "r²SCAN+U", "program": "dft", "energy_above_hull_meV_per_atom": 62, "magnetic_order": "ferromagnetic"}, "notes_on_the_results": {"notes": ["Because of the f moments of Pu, none of the figures below is given as a value.", "They are fitted to E = −Σ J e·e over pairs of unit vectors, so a positive J favours parallel spins. There are 12 couplings, out to 8.8 Å, which take in those of longer bonds. Of the couplings, 3 are too small to tell from none, and taken as none. The fit misses the energies by 0.03 meV per spin, where those energies span 12 meV per spin. The spins are Pu1 1.0 and Pu2 2.0 μB, by the orders' net moments. Spin–orbit coupling is left out, and the functional describes the f moments of Pu badly, so what follows may be far from the truth.", "The chief couplings in meV, each with the first atom's number of such neighbours: Pu1–Pu2 +3.06 (4 at 4.32 Å), −0.14 (8 at 6.16 Å); Pu2–Pu2 +2.86 (2 at 4.39 Å), −0.05 (4 at 6.11 Å), −0.88 (2 at 8.64 Å), +0.15 (2 at 8.64 Å); Pu1–Pu1 −0.02 (8 at 7.52 Å), −0.28 (4 at 8.64 Å), −0.55 (2 at 8.77 Å).", "All of one atom's couplings add up to: Pu1 +8.78, Pu2 +9.64 meV.", "In the model this order is stable against every small turn, so no spiral, canting or other order lies lower.", "In a classical Monte Carlo (UppASD) it orders at 15 K, against 36 K in mean field. The order's stiffness depends on distant couplings, which stand in for all longer ones, so the Monte Carlo's figure is rough. The Curie–Weiss temperature is +32 K for these classical spins.", "Magnons, by UppASD's linear spin-wave theory without anisotropy: their band is 33 meV wide, and the stiffness D of ħω = Dq² is 12 meV Å², the geometric mean of three principal values that run from 9.4 to 18. That is an exchange stiffness A of 0.07 pJ/m. But the long waves depend too much on distant couplings for that to be given as a value.", "With the same couplings, quantum spins that all had one S would have mean-field and Curie–Weiss temperatures (S + 1)/S times as large as these classical ones. But the model's moments differ in size, and if the real spins do too, no such factor holds.", "The remaining notes are on the crystal's structure and ground state.", "The crystal's relaxation began in space group Im-3m with 20 atoms in the primitive cell, and didn't keep that symmetry.", "The ground state's moments on plutonium are the spins alone, without the orbital moments that spin–orbit coupling brings. The real moments on plutonium, and their order, may be quite different, or they may vanish."]}, "run_times": {"this_property": ["r²SCAN+U single point, 21 runs (spin-polarised): from 27 s (20 atoms, 3×3×3 k-mesh) to 2.2 min (40 atoms, 16 k-points) on 16 vCPUs, summing to 28 min.", "UppASD, classical Heisenberg Monte Carlo temperature scan with the model's ground state and spin waves (3 spins and 29 couplings per cell, supercells of some thousands of spins): 29 s on 16 vCPUs (AMD EPYC).", "Together these used 7.7 vCPU-hours."]}}